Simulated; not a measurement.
{"formula": "LaNi12B6", "space_group": "Cmc2_1", "property": "magnetic order and moments", "units": {"net spin moment": "μB per formula unit", "spin moment of Ni": "μB"}, "notes": ["An atom's calculated moment is the spin within a sphere whose radius is about 0.4 of its shortest bond. That isn't what is measured: in an ionic crystal it leaves out part of the ion's spin, a tenth in one test. So no difference from a measured moment is worked out.", "The measured volume is a single paper's, mostly at room temperature, and other papers' can differ from it by 1 or 2%.", "A hybrid's magnetic order is among a few collinear orders from r²SCAN's search.", "A ground state's net spin moment is of the spins alone.", "A ground state's spin moment of Ni is of the spin within an atomic sphere.", "A ground state's magnetic order is among collinear orders.", "The starting structure is a measured one from the Crystallography Open Database, with 38 atoms in the primitive cell.", "Each ground state has the lowest of a few collinear magnetic orders, which needn't be the real crystal's.", "A method without structure_from relaxed the crystal itself. Its time sums all of its runs on this crystal, with any search of magnetic orders. A method with structure_from starts from that ground state, whose runs its time leaves out, and so does one with relaxed_again_from, which then relaxes the crystal by its own method. Runs on elements and free atoms, which many crystals share, are mostly left out too. Machines differ, so like runs' times can differ severalfold. K-points are counted before symmetry."], "calculated": {"the local density approximation": [{"method": "LDA", "program": "our DFT code", "values": {"magnetic order": "none", "net spin moment": 0.0, "spin moment of Ni": 0.0}, "volume_above_measured_percent": -6.0, "vCPU_hours": 3.4, "longest_run": "Our DFT code, LDA single point with band energies (38 atoms, 144 k-points, bands at 129 k-points): 87 s on 16 vCPUs (AMD EPYC)"}], "GGAs": [{"method": "AM05", "program": "VASP 6.6.1", "values": {"magnetic order": "none", "net spin moment": 0.0, "spin moment of Ni": 0.0}, "volume_above_measured_percent": -3.4}, {"method": "BLYP", "program": "our DFT code", "values": {"magnetic order": "none", "net spin moment": 0.0, "spin moment of Ni": 0.0}, "volume_above_measured_percent": 5.3, "vCPU_hours": 1.5, "longest_run": "Our DFT code, BLYP single point with band energies (38 atoms, 144 k-points, bands at 122 k-points): 1.7 min on 16 vCPUs (AMD EPYC)"}, {"method": "PBE", "program": "our DFT code", "values": {"magnetic order": "none", "net spin moment": 0.0, "spin moment of Ni": 0.0}, "volume_above_measured_percent": 0.4, "vCPU_hours": 3.6, "longest_run": "Our DFT code, PBE single point (76 atoms, 48 k-points, spin-polarised, light settings): 2.1 min on 16 vCPUs (AMD EPYC)"}, {"method": "PBEsol", "program": "our DFT code", "values": {"magnetic order": "none", "net spin moment": 0.0, "spin moment of Ni": 0.0}, "volume_above_measured_percent": -3.3, "vCPU_hours": 3.6, "longest_run": "Our DFT code, PBEsol single point (76 atoms, 48 k-points, spin-polarised, light settings): 96 s on 16 vCPUs (AMD EPYC)"}, {"method": "revPBE", "program": "our DFT code", "values": {"magnetic order": "none", "net spin moment": 0.0, "spin moment of Ni": 0.0}, "volume_above_measured_percent": 2.2, "vCPU_hours": 3.8, "longest_run": "Our DFT code, revPBE single point (76 atoms, 48 k-points, spin-polarised, light settings): 2.1 min on 16 vCPUs (AMD EPYC)"}, {"method": "RPBE", "program": "our DFT code", "values": {"magnetic order": "none", "net spin moment": 0.0, "spin moment of Ni": 0.0}, "volume_above_measured_percent": 2.8, "vCPU_hours": 4.0, "longest_run": "Our DFT code, RPBE single point (76 atoms, 48 k-points, spin-polarised, light settings): 2.0 min on 16 vCPUs (Intel Xeon)"}], "GGAs with dispersion forces": [{"method": "BEEF-vdW", "program": "VASP 6.6.1", "values": {"magnetic order": "none", "net spin moment": 0.0, "spin moment of Ni": 0.0}, "volume_above_measured_percent": 1.8}, {"method": "optB86b-vdW", "program": "VASP 6.6.1", "values": {"magnetic order": "none", "net spin moment": 0.0, "spin moment of Ni": 0.0}, "volume_above_measured_percent": -1.1}, {"method": "optB88-vdW", "program": "VASP 6.6.1", "values": {"magnetic order": "none", "net spin moment": 0.0, "spin moment of Ni": 0.0}, "volume_above_measured_percent": 0.5}, {"method": "PBE+D3", "program": "our DFT code", "values": {"magnetic order": "none", "net spin moment": 0.0, "spin moment of Ni": 0.0}, "volume_above_measured_percent": -2.7, "vCPU_hours": 4.5, "longest_run": "Our DFT code, PBE+D3 single point (38 atoms, 96 k-points, spin-polarised, light settings): 3.1 min on 16 vCPUs (AMD EPYC)"}, {"method": "rev-vdW-DF2", "program": "VASP 6.6.1", "values": {"magnetic order": "none", "net spin moment": 0.0, "spin moment of Ni": 0.0}, "volume_above_measured_percent": -1.1}, {"method": "revPBE+D3", "program": "our DFT code", "values": {"magnetic order": "none", "net spin moment": 0.0, "spin moment of Ni": 0.0}, "volume_above_measured_percent": -4.0, "vCPU_hours": 3.6, "longest_run": "Our DFT code, revPBE+D3 single point (38 atoms, 96 k-points, spin-polarised, light settings): 92 s on 16 vCPUs (AMD EPYC)"}, {"method": "rVV10", "program": "VASP 6.6.1", "values": {"magnetic order": "none", "net spin moment": 0.0, "spin moment of Ni": 0.0}, "volume_above_measured_percent": 1.9}, {"method": "vdW-DF-cx", "program": "VASP 6.6.1", "values": {"magnetic order": "none", "net spin moment": 0.0, "spin moment of Ni": 0.0}, "volume_above_measured_percent": -2.2}, {"method": "vdW-DF2", "program": "VASP 6.6.1", "values": {"magnetic order": "none", "net spin moment": 0.0, "spin moment of Ni": 0.0}, "volume_above_measured_percent": 7.6}, {"method": "vdW-DF3-opt2", "program": "VASP 6.6.1", "values": {"magnetic order": "none", "net spin moment": 0.0, "spin moment of Ni": 0.0}, "volume_above_measured_percent": -1.3}], "meta-GGAs": [{"method": "LAK", "program": "VASP 6.6.1", "values": {"magnetic order": "none", "net spin moment": 0.0, "spin moment of Ni": 0.0}, "volume_above_measured_percent": 2.1}, {"method": "MS2", "program": "VASP 6.6.1", "values": {"magnetic order": "none", "net spin moment": 0.0, "spin moment of Ni": 0.0}, "volume_above_measured_percent": -2.9}, {"method": "revTPSS", "program": "VASP 6.6.1", "values": {"magnetic order": "none", "net spin moment": 0.0, "spin moment of Ni": 0.0}, "volume_above_measured_percent": -3.6}, {"method": "r²SCAN", "program": "our DFT code", "values": {"magnetic order": "none", "net spin moment": 0.0, "spin moment of Ni": 0.0}, "volume_above_measured_percent": -2.1, "vCPU_hours": 5.5, "longest_run": "Our DFT code, r²SCAN single point (76 atoms, 48 k-points, spin-polarised, light settings): 2.2 min on 16 vCPUs (AMD EPYC)"}, {"method": "r²SCAN", "program": "VASP 6.6.1", "values": {"magnetic order": "none", "net spin moment": 0.0, "spin moment of Ni": 0.0}, "volume_above_measured_percent": -2.1}, {"method": "r²SCAN+D3", "program": "our DFT code", "values": {"magnetic order": "none", "net spin moment": 0.0, "spin moment of Ni": 0.0}, "volume_above_measured_percent": -3.5, "vCPU_hours": 5.2, "longest_run": "Our DFT code, r²SCAN+D3 single point (76 atoms, 48 k-points, spin-polarised, light settings): 2.2 min on 16 vCPUs (AMD EPYC)"}, {"method": "r²SCAN+D4", "program": "our DFT code", "values": {"magnetic order": "none", "net spin moment": 0.0, "spin moment of Ni": 0.0}, "volume_above_measured_percent": -3.1, "vCPU_hours": 4.6, "longest_run": "Our DFT code, r²SCAN+D4 single point (38 atoms, 96 k-points, spin-polarised, light settings): 2.1 min on 16 vCPUs (AMD EPYC)"}, {"method": "r²SCAN+rVV10", "program": "our DFT code", "values": {"magnetic order": "none", "net spin moment": 0.0, "spin moment of Ni": 0.0}, "volume_above_measured_percent": -2.9, "vCPU_hours": 4.7, "longest_run": "Our DFT code, r²SCAN+rVV10 single point (76 atoms, 48 k-points, spin-polarised, light settings): 2.2 min on 16 vCPUs (AMD EPYC)"}], "hybrid functionals": [{"method": "B3LYP", "program": "our DFT code", "values": {"magnetic order": "none", "net spin moment": 0.0, "spin moment of Ni": 0.0}, "volume_above_measured_percent": 1.6, "vCPU_hours": 46, "longest_run": "Our DFT code, B3LYP single point (38 atoms, 32 k-points, spin-polarised): 35 min on 32 vCPUs (AMD EPYC)"}, {"method": "HSE06", "program": "our DFT code", "qualified_as": {"magnetic order": "its energy against the other sort of order wasn't established"}, "values": {"magnetic order": "ferromagnetic", "net spin moment": 0.91, "spin moment of Ni": 0.55}, "volume_above_measured_percent": -2.3, "vCPU_hours": 107, "longest_run": "Our DFT code, HSE06 relaxation (38 atoms, 32 k-points, spin-polarised, 7 steps): 70 min on 32 vCPUs (AMD EPYC)"}, {"method": "HSE06+D3", "program": "our DFT code", "qualified_as": {"magnetic order": "its energy against the other sort of order wasn't established"}, "values": {"magnetic order": "ferromagnetic", "net spin moment": 0.88, "spin moment of Ni": 0.5}, "volume_above_measured_percent": -6.1, "vCPU_hours": 156, "longest_run": "Our DFT code, HSE06+D3 relaxation (38 atoms, 32 k-points, spin-polarised, 7 steps): 2.2 h on 32 vCPUs (Intel Xeon)"}, {"method": "HSEsol", "program": "our DFT code", "qualified_as": {"magnetic order": "its energy against the other sort of order wasn't established"}, "values": {"magnetic order": "ferromagnetic", "net spin moment": 0.35, "spin moment of Ni": 0.16}, "volume_above_measured_percent": -5.0, "vCPU_hours": 87, "longest_run": "Our DFT code, HSEsol relaxation (38 atoms, 32 k-points, spin-polarised, 7 steps): 65 min on 32 vCPUs (AMD EPYC)"}, {"method": "PBE0", "program": "our DFT code", "values": {"magnetic order": "none", "net spin moment": 0.0, "spin moment of Ni": 0.0}, "volume_above_measured_percent": -2.7, "vCPU_hours": 75, "longest_run": "Our DFT code, PBE0 single point (38 atoms, 32 k-points, spin-polarised): 55 min on 32 vCPUs (AMD EPYC)"}, {"method": "r²SCAN0", "program": "our DFT code", "qualified_as": {"magnetic order": "its energy against the other sort of order wasn't established"}, "values": {"magnetic order": "ferromagnetic", "net spin moment": 0.81, "spin moment of Ni": 0.7}, "volume_above_measured_percent": -3.5, "vCPU_hours": 221, "longest_run": "Our DFT code, r²SCAN0 relaxation (38 atoms, 32 k-points, spin-polarised, 7 steps): 2.6 h on 32 vCPUs (AMD EPYC)"}, {"method": "r²SCANh", "program": "our DFT code", "qualified_as": {"magnetic order": "with moments that are too faint to trust"}, "values": {"magnetic order": "ferromagnetic", "net spin moment": 0.31, "spin moment of Ni": 0.09}, "volume_above_measured_percent": -3.0, "vCPU_hours": 111, "longest_run": "Our DFT code, r²SCANh relaxation (38 atoms, 32 k-points, spin-polarised, 6 steps): 91 min on 32 vCPUs (Intel Xeon)"}]}, "without_a_value": [{"methods": ["PBE+U in our DFT code"], "why": "Our set-up doesn't run it: PBE+U's Hubbard U and elements' energies were fitted to oxides, and don't hold in an alloy."}, {"methods": ["SCAN in VASP"], "why": "Our set-up doesn't run it."}, {"methods": ["OFR2 in VASP"], "why": "Our set-up doesn't run it."}]}